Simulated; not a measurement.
{"formula": "Zr2TiGe2", "space_group": "P4/mbm", "property": "relaxed structure and formation energy", "method": {"name": "r²SCAN", "program": "dft", "known_error": "On alloys and other crystals with few anions or none in our tests, it missed measured formation enthalpies by 0.05 eV per atom and volumes by 1.5% on average. Its competing phases and elements may have used any of our builds. Put on one zero, their energies agreed within 0.13 meV per atom in nine of ten, but about one magnetic run in fifty ended in another state."}, "notes": ["A learned potential took the relaxation's first steps, and DFT finished it. No distortion of lower symmetry was looked for, except any that an order of spins or orbitals brings, so the crystal may be unstable against one.", "The hull is built from a list of measured and predicted phases of these elements, in the same method. Most of those were relaxed by a learned potential and then loosely by DFT, which in a few left the potential's cell as it was.", "In our tests the cohesive energies of 22 transition metals missed by 0.4 eV per atom on average, and a compound carries its elements' errors in proportion.", "The states at the Fermi level are averaged over about 0.1 eV.", "The formation energy is relative to ω-Zr (lower in r²SCAN than its usual form), ω-Ti (lower in r²SCAN than its usual form) and diamond Ge.", "Our list of phases has no other structure of this formula, so none was compared.", "r²SCAN can give a metal moments that are too large, or that the real one lacks, and can choose the wrong order."], "structure": {"cell": {"a": 6.974, "c": 3.812}, "sites": [["Zr", "4g", 0.1712, 0.6712, 0], ["Ti", "2b", 0, 0, 0.5], ["Ge", "4h", 0.3681, 0.8681, 0.5]], "relaxed_in": "r²SCAN", "before_relaxation": {"source": "a calculated one from the Alexandria database", "space_group": "P4/mbm", "cell": {"a": 6.994, "c": 3.812}, "sites": [["Zr", "4g", 0.1712, 0.6712, 0], ["Ti", "2b", 0, 0, 0.5], ["Ge", "4h", 0.3678, 0.8678, 0.5]]}}, "values": {"formation_energy_eV_per_atom": -0.855, "energy_above_hull_meV_per_atom": 30, "cohesive_energy_eV_per_atom": 5.62, "band_gap_eV": 0.0, "states_at_fermi_level_per_eV_per_atom": 0.32, "unenhanced_sommerfeld_coefficient_mJ_per_K2_per_mol_of_atoms": 0.75, "density_g_per_cm3": 6.73, "volume_Å3_per_atom": 18.54, "magnetic_order": "antiferromagnetic", "kind_of_order_is_decided_in_this_method": true, "net_moment_μB_per_formula_unit": 0.0, "dimensions_of_bonding": 3, "is_polar": false, "nearest_neighbours_Å": {"Ge–Ge": 2.6, "Zr–Ge": 2.72, "Ti–Ge": 2.73}, "neighbours": {"Zr": "6 Ge (2 at 2.72 and 4 at 2.86 Å), 4 Ti at 3.21 Å and 5 Zr (1 at 3.38 and 4 at 3.66 Å)", "Ti": "4 Ge at 2.73 Å and 8 Zr at 3.21 Å [distorted cuboctahedron]", "Ge": "1 Ge at 2.60 Å, 6 Zr (2 at 2.72 and 4 at 2.86 Å) and 2 Ti at 2.73 Å"}, "shortest_distances_of_other_pairs_Å": {"Ti–Ti": 3.81}, "lowest_mixture_of_other_formulas": [{"formula": "Zr3Ti2Ge3", "space_group": "P6_3/mcm", "share_of_atoms": 0.64, "formation_energy_eV_per_atom": -0.871, "structure_is_from": "OQMD"}, {"formula": "Zr5Ge4", "space_group": "P4_12_12", "share_of_atoms": 0.24, "formation_energy_eV_per_atom": -0.921, "structure_is_from": "the Materials Project"}, {"formula": "Zr2Ti3Ge4", "space_group": "P2_1/c", "share_of_atoms": 0.12, "formation_energy_eV_per_atom": -0.891, "structure_is_from": "Alexandria"}], "energy_above_that_mixture_meV_per_atom": 30}, "run_times": {"relaxation_and_ground_state": ["The learned potential PET-MAD, first guess at the structure, which DFT may not use (10 atoms): 13 s on 4 vCPUs (Intel Xeon).", "r²SCAN single point, 7 runs (10 atoms): from 10 s (225 k-points, light settings) to 71 s (450 k-points, spin-polarised) on 4 vCPUs (Intel Xeon), summing to 3.2 min.", "r²SCAN single point, 7 runs (20 atoms, spin-polarised): from 10 s (90 k-points, light settings) to 49 s (250 k-points) on 16 vCPUs, summing to 2.9 min.", "r²SCAN relaxation, 2 runs (spin-polarised, 5 steps): 17 s (10 atoms, 192 k-points) and 29 s (20 atoms, 96 k-points) on 16 vCPUs (Intel Xeon).", "r²SCAN single point with band energies (20 atoms, 250 k-points, bands at 88 k-points, spin-polarised): 46 s on 16 vCPUs (AMD EPYC).", "Together these used 84 vCPU-minutes."]}}